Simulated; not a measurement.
{"formula": "ZnInSn2", "space_group": "P4/mmm", "property": "electric field gradients and quadrupole couplings", "method": {"name": "r²SCAN", "program": "dft", "known_error": "In our tests on 74 crystals, 83 quadrupole couplings of various elements lay typically 10% from the measured ones, and within 25% four times in five, though small ones can be far off."}, "notes": ["The gradients are for atoms at rest. Vzz is the tensor's principal value of largest size. A coupling is the size of eQVzz/h, for the isotope's tabulated quadrupole moment Q (Stone, IAEA, INDC(NDS)-0833, 2021).", "Spin–orbit coupling is left out, which can move the gradients at and beside In and Sn. In our tests it moved some heavy elements' by next to nothing, and Bi's in Bi₂Se₃ by over half.", "The remaining notes are on the crystal's structure and ground state.", "r²SCAN puts grey tin, the reference for Sn, about 0.1 eV per atom too far below white tin, the metal (against the real difference in Mehl et al., arXiv:2010.07168). So a metal's formation energy can be about 0.1 eV too high for each Sn atom, as our fit to measured intermetallics also finds, with a wide scatter. That changes its energy above the hull only where elemental Sn is a competing phase."], "caution": "Some of these results are doubtful; see the notes after them.", "values": {"sites": {"Zn": {"Vzz_1e21_V_per_m2": -1.26, "asymmetry": 0.0, "isotope": "67Zn", "quadrupole_coupling_size_MHz": 3.71, "highest_NQR_line_MHz": 1.11}, "In": {"Vzz_1e21_V_per_m2": 0.73, "asymmetry": 0.0, "Vzz_axis": "along c", "isotope": "115In", "quadrupole_coupling_size_MHz": 13.7, "highest_NQR_line_MHz": 2.28}, "Sn": {"Vzz_1e21_V_per_m2": -2.13, "asymmetry": 0.0}}}, "structure": {"cell": {"a": 3.391, "c": 8.382}, "sites": [["Zn", "1a", 0, 0, 0], ["In", "1b", 0, 0, 0.5], ["Sn", "2h", 0.5, 0.5, 0.2132]], "relaxed_in": "r²SCAN", "starting_structure": "a calculated one from the Alexandria database"}, "ground_state": {"method": "r²SCAN", "program": "dft", "energy_above_hull_meV_per_atom": 185, "magnetic_order": "none"}, "notes_on_the_results": {"notes": ["At In, a coarser mesh of k-points changes the gradient by 9%.", "By Löwdin's projections, In's p orbital along the axis of Vzz holds 0.52 electrons, and the two across it 0.54 each on average. These counts move charge from anions to cations, so they compare only between sites with like neighbours, and to about 0.03 electron. In our tests an imbalance of under 0.2 electron followed the gradient poorly.", "At Zn and Sn, a coarser mesh of k-points may change the gradient by up to a quarter, or by 0.04 × 10²¹ V/m² where it is small."]}, "run_times": {"this_property": ["r²SCAN single point with electric field gradients (4 atoms, 10,368 k-points): 16 s on 16 vCPUs (AMD EPYC).", "r²SCAN single point with electric field gradients (4 atoms, 4,046 k-points): 29 s on 4 vCPUs (Intel Xeon).", "r²SCAN single point (4 atoms, 2,250 k-points): 18 s on 4 vCPUs (AMD EPYC).", "Together these used 7.4 vCPU-minutes."]}}